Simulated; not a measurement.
{"material": "amorphous Hf₀.₈Al₀.₂O₁.₉ on GaSb", "family": "amorphous insulators on silicon, germanium and other cubic channels", "design": {"channel": "GaSb", "host": "Hf", "guest": "Al", "share": 0.2, "nitrogen": 0}, "what": "one cell of amorphous Hf₀.₈Al₀.₂O₁.₉", "formula": "Al8Hf32O76", "method": "Quenched from the melt with the learned potential PET-MAD, which also gave the vibrations, and relaxed with its cell in r²SCAN (our DFT code). The gap with vibrations is from one snapshot, so its difference from the gap at rest is noisy. A gap is at Γ. It passes over one filled level for every 20 anions, and up to as many empty ones that are spread over fewer than ten atoms. The optical permittivity is from r²SCAN in VASP.", "check_against_measurements": {"summary": "This method failed its check, against internal photoemission from one group on 12 channels and photoemission from seven groups on silicon. Between channels, a change in the insulator's conduction edge over the channel's valence edge was 0.68 eV off (root mean square), where 0.5 was allowed and predicting no change gives 0.70. A change of insulator was 0.69 eV off for electrons, against 0.64, and 0.87 for holes, against 0.92. Without silica, both were about twice as far off as predicting no change. Against internal photoemission, the conduction edges of insulators other than silica lay 0.5 eV too low on silicon, on average, and 0.5 eV too high on germanium. Barriers for holes were 0.7 eV too high on average, and Al₂O₃'s and HfO₂'s on silicon 0.9 to 2.3 eV too high. Nine of the alloy channels weren't compared, SiGe among them. The channel's gap, which the barrier for electrons subtracts, is unchecked, as are the density, the permittivity and the bonds.", "properties": {}}, "caveats": ["By our own rule, a cell is partly crystallised if its cations' strongest Bragg peak is over half a perfect crystal's. Glassy ones have 0.15 to 0.4 of it, and some lie between.", "The hybrid's gaps of these glasses can miss those of real films by about 2 eV either way. Silica's is 9.9 eV against a measured 8.9 (Afanas'ev and Stesmans, 2000)."], "quench_ps": 13.8, "partly_crystallised": false, "density_g_cm3": 7.997, "optical_permittivity_zz": 3.853, "gap_ev": {"r2scan": 4.643, "hse06": 5.745, "dielectric_dependent_pbe0": 6.592, "dielectric_dependent_pbe0_with_vibrations": 6.288}, "cations": {"Al": {"anions_around": 4.375, "median_bond_angstrom": 1.781}, "Hf": {"anions_around": 6.188, "median_bond_angstrom": 2.1}}, "largest_force_left_ev_angstrom": 0.053, "structure_from_learned_potential": {"lattice_angstrom": [[11.426, 0.0, 0.0], [0.0, 11.426, 0.0], [0.0, 0.0, 11.426]], "sites_fractional": [["O", 0.5649, 0.1254, 0.2133], ["O", 0.3854, 0.8643, 0.7424], ["O", 0.1839, 0.7209, 0.5774], ["O", 0.3489, 0.6294, 0.714], ["O", 0.9679, 0.3404, 0.5919], ["O", 0.2033, 0.8465, 0.3462], ["O", 0.2623, 0.7257, 0.9251], ["Hf", 0.9846, 0.5945, 0.8392], ["O", 0.5761, 0.5792, 0.2931], ["O", 0.9397, 0.4207, 0.3627], ["O", 0.0211, 0.0989, 0.7031], ["O", 0.8145, 0.9683, 0.4025], ["O", 0.157, 0.3055, 0.4556], ["O", 0.2785, 0.908, 0.1328], ["Hf", 0.8533, 0.291, 0.2906], ["O", 0.2074, 0.4895, 0.5962], ["Hf", 0.5038, 0.7186, 0.693], ["Hf", 0.2999, 0.385, 0.3729], ["O", 0.8038, 0.5909, 0.8132], ["O", 0.89, 0.9825, 0.8562], ["O", 0.8269, 0.8578, 0.0214], ["Hf", 0.6564, 0.8847, 0.9839], ["Hf", 0.9697, 0.0196, 0.332], ["Hf", 0.4569, 0.0063, 0.8192], ["Hf", 0.6222, 0.7483, 0.2544], ["O", 0.9207, 0.1741, 0.4298], ["Hf", 0.7377, 0.8455, 0.5116], ["O", 0.7804, 0.6704, 0.1835], ["O", 0.5926, 0.8508, 0.3967], ["Al", 0.197, 0.0349, 0.1114], ["Hf", 0.7627, 0.1161, 0.5148], ["Hf", 0.5293, 0.1873, 0.3774], ["O", 0.5622, 0.3176, 0.5237], ["O", 0.5901, 0.8587, 0.6204], ["O", 0.4301, 0.3842, 0.7222], ["O", 0.4397, 0.8015, 0.2335], ["Al", 0.1242, 0.5498, 0.2165], ["O", 0.6003, 0.6047, 0.5972], ["O", 0.181, 0.2568, 0.7212], ["O", 0.4343, 0.5653, 0.0545], ["Hf", 0.9712, 0.9295, 0.7087], ["O", 0.3894, 0.5156, 0.4652], ["Al", 0.1729, 0.8564, 0.4956], ["O", 0.229, 0.6543, 0.1675], ["O", 0.0007, 0.6851, 0.9831], ["Al", 0.9943, 0.706, 0.5875], ["O", 0.7471, 0.4943, 0.4677], ["O", 0.3119, 0.4097, 0.9291], ["O", 0.6419, 0.923, 0.1721], ["Hf", 0.4644, 0.9082, 0.4981], ["Hf", 0.0515, 0.466, 0.5016], ["Hf", 0.9246, 0.7469, 0.1212], ["Al", 0.2834, 0.7859, 0.2271], ["O", 0.5909, 0.0657, 0.4951], ["O", 0.1522, 0.5346, 0.8387], ["O", 0.4941, 0.1341, 0.7143], ["O", 0.1211, 0.4731, 0.0796], ["Hf", 0.3359, 0.2846, 0.058], ["O", 0.4907, 0.961, 0.9937], ["O", 0.1287, 0.0773, 0.2447], ["Hf", 0.5663, 0.4838, 0.4508], ["Hf", 0.2528, 0.0683, 0.3764], ["O", 0.569, 0.7198, 0.8553], ["O", 0.2927, 0.3672, 0.2008], ["O", 0.3305, 0.1181, 0.1302], ["O", 0.3498, 0.2127, 0.4075], ["Hf", 0.8453, 0.5763, 0.33], ["Al", 0.3055, 0.6164, 0.5594], ["O", 0.8311, 0.7352, 0.6156], ["O", 0.7602, 0.7212, 0.3887], ["O", 0.169, 0.5062, 0.356], ["O", 0.8513, 0.1012, 0.2056], ["O", 0.6464, 0.5096, 0.9988], ["Hf", 0.0652, 0.2069, 0.5692], ["O", 0.6741, 0.2682, 0.8725], ["Al", 0.5504, 0.6326, 0.9804], ["O", 0.0312, 0.7517, 0.7469], ["Hf", 0.7484, 0.4309, 0.8831], ["O", 0.2895, 0.9622, 0.5232], ["O", 0.6427, 0.9841, 0.8303], ["Hf", 0.918, 0.0196, 0.0345], ["O", 0.9721, 0.6247, 0.4532], ["O", 0.9753, 0.2869, 0.1695], ["O", 0.4063, 0.744, 0.5262], ["O", 0.922, 0.433, 0.9168], ["O", 0.9737, 0.9075, 0.1865], ["Hf", 0.2257, 0.7744, 0.769], ["O", 0.6971, 0.4254, 0.7149], ["O", 0.1515, 0.9381, 0.7728], ["Hf", 0.0231, 0.3266, 0.0172], ["O", 0.6011, 0.7405, 0.0722], ["Hf", 0.4505, 0.9738, 0.1661], ["O", 0.5025, 0.3678, 0.3168], ["O", 0.7405, 0.188, 0.6721], ["O", 0.7312, 0.0624, 0.0193], ["O", 0.3182, 0.0931, 0.8766], ["O", 0.1659, 0.2364, 0.9784], ["Hf", 0.1532, 0.1116, 0.8404], ["Hf", 0.5703, 0.2877, 0.6982], ["Hf", 0.7632, 0.1171, 0.8356], ["Hf", 0.7777, 0.562, 0.6329], ["O", 0.0935, 0.023, 0.9978], ["Al", 0.7007, 0.0678, 0.1736], ["O", 0.5032, 0.3153, 0.074], ["O", 0.9897, 0.6192, 0.2267], ["O", 0.021, 0.8582, 0.54], ["O", 0.7091, 0.2153, 0.3703], ["O", 0.4208, 0.0124, 0.3455], ["O", 0.82, 0.9764, 0.6214], ["Hf", 0.2643, 0.4129, 0.7512], ["Hf", 0.2609, 0.5699, 0.0016], ["O", 0.7417, 0.4111, 0.2179], ["O", 0.9169, 0.1862, 0.9452], ["Hf", 0.5737, 0.4434, 0.161], ["O", 0.9687, 0.5567, 0.6534], ["O", 0.0975, 0.0528, 0.4621]]}, "structure_after_r2scan": {"lattice_angstrom": [[11.313, -0.251, -0.249], [-0.251, 11.444, -0.124], [-0.249, -0.124, 11.469]], "sites_fractional": [["O", 0.5659, 0.1246, 0.2106], ["O", 0.3898, 0.8621, 0.7489], ["O", 0.1866, 0.7178, 0.5845], ["O", 0.3582, 0.6265, 0.7163], ["O", 0.9758, 0.3361, 0.595], ["O", 0.2052, 0.8431, 0.3529], ["O", 0.2843, 0.724, 0.9358], ["Hf", 0.9886, 0.5932, 0.8425], ["O", 0.5737, 0.5805, 0.295], ["O", 0.9324, 0.4233, 0.3659], ["O", 0.0332, 0.0938, 0.7034], ["O", 0.8159, 0.9699, 0.404], ["O", 0.1582, 0.3089, 0.4565], ["O", 0.2676, 0.9024, 0.1395], ["Hf", 0.8484, 0.2926, 0.2869], ["O", 0.2079, 0.4921, 0.5989], ["Hf", 0.5106, 0.7264, 0.6926], ["Hf", 0.2936, 0.3807, 0.3597], ["O", 0.8059, 0.5931, 0.8149], ["O", 0.8855, 0.98, 0.852], ["O", 0.8177, 0.8496, 0.0119], ["Hf", 0.6441, 0.8777, 0.9803], ["Hf", 0.9656, 0.0274, 0.3304], ["Hf", 0.4495, 0.0146, 0.8223], ["Hf", 0.6198, 0.7498, 0.2549], ["O", 0.9242, 0.1783, 0.4255], ["Hf", 0.7439, 0.8459, 0.5133], ["O", 0.7728, 0.6705, 0.1824], ["O", 0.5942, 0.8493, 0.3994], ["Al", 0.1907, 0.0278, 0.1155], ["Hf", 0.7691, 0.1202, 0.5124], ["Hf", 0.5275, 0.189, 0.3732], ["O", 0.5543, 0.3189, 0.5195], ["O", 0.5987, 0.8633, 0.6202], ["O", 0.4387, 0.3836, 0.7284], ["O", 0.4372, 0.8022, 0.2344], ["Al", 0.1161, 0.5502, 0.2135], ["O", 0.6019, 0.6103, 0.5997], ["O", 0.1925, 0.2594, 0.721], ["O", 0.4401, 0.5565, 0.0598], ["Hf", 0.9746, 0.9252, 0.712], ["O", 0.3855, 0.5139, 0.4634], ["Al", 0.1806, 0.851, 0.5031], ["O", 0.2307, 0.6496, 0.1725], ["O", 0.001, 0.6873, 0.9866], ["Al", 0.0024, 0.7049, 0.5919], ["O", 0.7442, 0.5004, 0.4686], ["O", 0.3071, 0.4095, 0.9288], ["O", 0.6392, 0.9221, 0.1722], ["Hf", 0.4719, 0.9138, 0.4977], ["Hf", 0.0507, 0.4647, 0.5025], ["Hf", 0.9165, 0.7461, 0.1185], ["Al", 0.2807, 0.7844, 0.2338], ["O", 0.5939, 0.0699, 0.4921], ["O", 0.1606, 0.548, 0.8376], ["O", 0.4837, 0.1271, 0.7018], ["O", 0.1139, 0.4767, 0.0741], ["Hf", 0.3363, 0.2712, 0.0445], ["O", 0.4818, 0.9578, 0.9935], ["O", 0.1267, 0.0737, 0.2454], ["Hf", 0.5621, 0.4852, 0.4485], ["Hf", 0.2531, 0.0593, 0.3774], ["O", 0.5757, 0.7223, 0.8598], ["O", 0.2892, 0.3568, 0.1873], ["O", 0.3275, 0.1119, 0.1293], ["O", 0.3457, 0.2115, 0.3993], ["Hf", 0.8416, 0.5782, 0.3293], ["Al", 0.3075, 0.6154, 0.5606], ["O", 0.8405, 0.7409, 0.6205], ["O", 0.7656, 0.725, 0.3874], ["O", 0.1638, 0.4995, 0.349], ["O", 0.8474, 0.1055, 0.2067], ["O", 0.6458, 0.5088, 0.9933], ["Hf", 0.0764, 0.2087, 0.5716], ["O", 0.6701, 0.2651, 0.8652], ["Al", 0.5506, 0.6275, 0.9785], ["O", 0.039, 0.751, 0.7548], ["Hf", 0.7444, 0.4322, 0.8782], ["O", 0.2969, 0.9635, 0.5274], ["O", 0.6286, 0.9849, 0.8288], ["Hf", 0.9122, 0.0139, 0.0293], ["O", 0.9775, 0.6261, 0.4553], ["O", 0.9723, 0.2947, 0.1699], ["O", 0.4064, 0.7462, 0.5305], ["O", 0.9203, 0.4294, 0.9106], ["O", 0.9642, 0.9095, 0.1829], ["Hf", 0.2322, 0.7667, 0.7809], ["O", 0.697, 0.4234, 0.7086], ["O", 0.1676, 0.9383, 0.7872], ["Hf", 0.0162, 0.3245, 0.0165], ["O", 0.5903, 0.7393, 0.075], ["Hf", 0.4467, 0.9713, 0.1643], ["O", 0.5009, 0.3673, 0.3113], ["O", 0.7395, 0.1858, 0.6704], ["O", 0.7273, 0.0551, 0.0163], ["O", 0.3323, 0.1257, 0.8905], ["O", 0.1553, 0.2385, 0.974], ["Hf", 0.161, 0.1143, 0.8413], ["Hf", 0.5675, 0.2818, 0.69], ["Hf", 0.7591, 0.1157, 0.8323], ["Hf", 0.7774, 0.5659, 0.6354], ["O", 0.0894, 0.0248, 0.9964], ["Al", 0.6972, 0.0667, 0.167], ["O", 0.505, 0.3103, 0.0687], ["O", 0.9844, 0.6208, 0.2248], ["O", 0.0316, 0.8585, 0.5507], ["O", 0.7089, 0.2245, 0.3769], ["O", 0.4224, 0.0127, 0.345], ["O", 0.8279, 0.9811, 0.6201], ["Hf", 0.2748, 0.4209, 0.752], ["Hf", 0.2633, 0.5675, 0.0079], ["O", 0.7404, 0.4162, 0.2173], ["O", 0.9053, 0.1833, 0.946], ["Hf", 0.5692, 0.4455, 0.1576], ["O", 0.9673, 0.5564, 0.6545], ["O", 0.0991, 0.056, 0.4621]]}, "run_times": ["r²SCAN and HSE06 on the channel's crystal in our DFT code (8 atoms): 64 s on 16 vCPUs (AMD EPYC).", "melt, quench and vibrations of the glass with PET-MAD, 6 runs (116 atoms): 1,861 to 2,797 s each on 4 vCPUs (AMD EPYC).", "r²SCAN relaxation of the glass in our DFT code, 6 runs (116 atoms): 190 to 754 s each on 16 vCPUs (AMD EPYC, Intel Xeon).", "levels of the glass in our DFT code, once with HSE06 and twice with dielectric-dependent PBE0, 6 runs (116 atoms): 586 to 992 s each on 16 vCPUs (AMD EPYC, Intel Xeon).", "melt and quench of the insulator on the channel with PET-MAD, 10 runs (245 atoms): 1,078 to 1,524 s each on 16 vCPUs (AMD EPYC).", "r²SCAN relaxation of the stack in our DFT code, 10 runs (245 atoms): 314 to 802 s each on 16 vCPUs (AMD EPYC, Intel Xeon)."]}